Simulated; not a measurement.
{"formula": "Y3Ir7Si4", "space_group": "C2/m", "property": "electric field gradients and quadrupole couplings", "method": {"name": "r²SCAN", "program": "dft", "known_error": "These runs use's own PAW data, which differ from the ground state's."}, "notes": ["The gradients are for atoms at rest. Vzz is the tensor's principal value of largest size. A coupling is the size of eQVzz/h, for the isotope's tabulated quadrupole moment Q (Stone, IAEA, INDC(NDS)-0833, 2021). A site's number counts its element's sites in the structure's order.", "Spin–orbit coupling is left out, which can move the gradients at and beside Ir. In our tests it moved some heavy elements' by next to nothing, and Bi's in Bi₂Se₃ by over half."], "caution": "Some of these results are doubtful; see the notes after them.", "values": {"sites": {"Y1": {"Vzz_1e21_V_per_m2": -7.33, "asymmetry": 0.41}, "Y2": {"Vzz_1e21_V_per_m2": 1.12, "asymmetry": 0.85}, "Ir1": {"Vzz_1e21_V_per_m2": 16.1, "asymmetry": 0.6, "Vzz_axis": "at 68° to its shortest bond (to Si)", "isotope": "191Ir", "quadrupole_coupling_size_MHz": 318, "highest_NQR_line_MHz": 168}, "Ir2": {"Vzz_1e21_V_per_m2": 14.2, "asymmetry": 0.56, "Vzz_axis": "at 57° to its shortest bond (to Si)", "isotope": "191Ir", "quadrupole_coupling_size_MHz": 279, "highest_NQR_line_MHz": 147}, "Ir3": {"Vzz_1e21_V_per_m2": -19.3, "asymmetry": 0.43, "Vzz_axis": "at 77° to its shortest bond (to Si)", "isotope": "191Ir", "quadrupole_coupling_size_MHz": 380, "highest_NQR_line_MHz": 196}, "Ir4": {"Vzz_1e21_V_per_m2": -13.3, "asymmetry": 0.73, "Vzz_axis": "at 56° to its shortest bond (to Si)", "isotope": "191Ir", "quadrupole_coupling_size_MHz": 262, "highest_NQR_line_MHz": 142}, "Si1": {"Vzz_1e21_V_per_m2": 2.26, "asymmetry": 0.1}, "Si2": {"Vzz_1e21_V_per_m2": -1.88, "asymmetry": 0.07}}}, "structure": {"cell": {"a": 14.998, "b": 4.002, "c": 9.182, "beta": 124.49}, "sites": [["Y", "2a", 0, 0, 0], ["Y", "4i", 0.3273, 0, 0.3308], ["Ir", "2c", 0, 0, 0.5], ["Ir", "4i", 0.1629, 0, 0.4214], ["Ir", "4i", 0.3057, 0, 0.9548], ["Ir", "4i", 0.4953, 0, 0.7258], ["Si", "4i", 0.1139, 0, 0.834], ["Si", "4i", 0.3325, 0, 0.7193]], "relaxed_in": "r²SCAN", "starting_structure": "a calculated one from the Alexandria database"}, "ground_state": {"method": "r²SCAN", "program": "dft", "energy_above_hull_meV_per_atom": 67, "magnetic_order": "none"}, "notes_on_the_results": {"notes": ["By Löwdin's projections in the DFT code, Ir1's d orbitals hold 8.07 electrons, and dxy + dx²−y² − (dxz + dyz)/2 − dz² is −0.07, with z along the axis of Vzz; Ir2's d orbitals hold 8.09 electrons, and dxy + dx²−y² − (dxz + dyz)/2 − dz² is −0.10, with z along the axis of Vzz; Ir3's d orbitals hold 8.12 electrons, and dxy + dx²−y² − (dxz + dyz)/2 − dz² is +0.10, with z along the axis of Vzz. These counts move charge from anions to cations, so they compare only between sites with like neighbours, and to about 0.03 electron. A positive imbalance makes Vzz more positive, but uneven p orbitals, which aren't counted, often outweigh it.", "The gradient at Ir1, Ir2, Ir3 and Ir4 is less sure than the known error says.", "At Y1, Y2, Si1 and Si2, a coarser mesh of k-points may change the gradient by up to a quarter, or by 0.04 × 10²¹ V/m² where it is small.", "Where the asymmetry is near 1, Vzz's sign and axis say little."]}, "run_times": {"this_property": ["r²SCAN single point with electric field gradients (14 atoms, 882 k-points): 42 s on 16 vCPUs (Intel Xeon).", "r²SCAN single point with electric field gradients on a coarser k-mesh as a check (14 atoms, 384 k-points): 56 s on 4 vCPUs (Intel Xeon).", "r²SCAN single point (14 atoms, 384 k-points): 18 s on 16 vCPUs (AMD EPYC).", "Together these used 20 vCPU-minutes."]}}